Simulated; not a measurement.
{"step": "SiHBr3* → SiHBr2* + Br*", "face": "W(110)", "about": "Part of a network of reactions for the thermal atomic layer deposition of W on itself. The slab was cut from the crystal at rev-vdW-DF2's lattice (a = 3.172 Å), and is 6.7 Å thick, with its lowest 50% of atoms held. In rev-vdW-DF2's tests of this slab with Cl, CO and an adatom, a finer k-mesh than the energies' moved an energy of adsorption by up to 0.04 eV (2.1%), a wider cell (where the site was the same) by 0.010 eV (0.5%), and more held layers by 0.02 eV (0.8%), where the percentages are of those energies' mean size.", "method": "Plane-wave PAW DFT in our DFT code. rev-vdW-DF2 made the structures and vibrations, from starts that learned potentials proposed, and r²SCAN+rVV10, optB88-vdW and RPBE are single points on those structures. optB88-vdW is close kin to rev-vdW-DF2, so their agreement shows little, and RPBE has no dispersion, so it binds large fragments too weakly. A star marks what is adsorbed. Each fragment is alone in its cell on a clean face, where a film that grows is crowded and rough. Energies are electronic, with no zero-point energy unless they say so. The slab is W64, with its lowest 32 atoms held, in a cell of 1.14 nm² by 25 Å, with a dipole correction. Its k-mesh is 3×3 for structures and 3×3 for energies, which are extrapolated from a Gaussian smearing of 0.2 eV. Each energy had a search for lower electronic states. rev-vdW-DF2's also tested for a magnet, and the other methods have spin only where it found one. Wavenumbers are with the slab held still, so by the reduced mass the stretch of a bond to one of its atoms is too low, by up to about half where that atom is much the lighter. Reactants and products are each at their lowest found, and apart, from runs that aren't among those timed here. For a metal complex that any cycle doses, a whole silane, H2, O2, O3 and N2O, that is only among the forms in which it lands from the gas. Free molecules and solids were relaxed in rev-vdW-DF2 too, in cells and meshes of their own, and each method has one cutoff for them and the slab. Atoms count as bonded within 1.22 times the sum of their covalent radii plus 0.1 Å, and hollows of different stacking aren't told apart.", "search": "The learned potential PET-MAD began 18 scans and 40 guesses with the bonds half made, and refined the lowest, which it also tried at 24 other places. Another learned potential climbed from 32 copies of the lowest tops. DFT tried 3 of the lowest paths, and a lower one may exist. Moves between sites and conformers are taken to be faster than the step. One calculator jumped between all these structures, which is the likely cause of any warning on its trajectory's energy.", "known_errors": ["Against 15 barriers of small molecules on Ru, Rh, Ir and NiAl, derived from measurements (three are those of functionals that match molecular beams, one of them RPBE), the mean absolute error was 0.41 eV (46% of the mean size) in rev-vdW-DF2, 0.50 (55%) in r²SCAN+rVV10, 0.35 (39%) in optB88-vdW and 0.16 (18%) in RPBE. On average rev-vdW-DF2 put the 7 from the gas 0.56 eV (77%) too low, the 5 splittings on the surface 0.29 eV (31%) too low and the 3 recombinations 0.28 eV (22%) too high. In rev-vdW-DF2, 29 differences between them of over 0.2 eV (0.87 on average) were 58% off, and 86% had the right sign. So rev-vdW-DF2 missed our pass mark (0.2 eV and 25%, with differences under 50% off and 85% right in sign). RPBE met it. Trends between faces are barely tested. No measured case had a halogen, a precursor or a large ligand, or was on Mo or a silicide.", "A random 162 steps were searched again on PET-MAD alone, about three times as hard and from another seed. In rev-vdW-DF2 its top was over 0.1 eV lower (about 14% of a typical barrier) in 24, and that much higher in 11. Only 10 of the lower ones were converged saddles that lead to the products, and those were at most 0.5 eV lower.", "As a test of the program alone, VASP made r²SCAN+rVV10 single points on the same structures for 1099 steps of smaller fragments without spin. Its barriers differed from our DFT code's by a mean 0.004 eV (0.6% of their mean size), and by at most 0.03."], "outcome": "The top is a saddle that was converged on DFT's forces, with a negative curvature along its mode. DFT relaxations from its two sides gave the structures before and after it. Those could stop at 0.05 eV/Å, so either may be a shelf and no true minimum.", "top_above_the_reactants_eV": {"rev-vdW-DF2": 0.03, "r²SCAN+rVV10": 0.1, "optB88-vdW": 0.03, "RPBE": 0.07, "range": "0.07 eV, of values near zero (0.07 eV without RPBE)"}, "top_above_the_free_molecule_eV": {"rev-vdW-DF2": -0.9, "r²SCAN+rVV10": -0.95, "optB88-vdW": -0.9, "RPBE": 0.47, "range": "1.42 eV, 176% of their mean size (0.05 eV without RPBE)", "signs": "differ, but only by RPBE's"}, "reaction_energy_eV": {"rev-vdW-DF2": -2.98, "r²SCAN+rVV10": -3.29, "optB88-vdW": -2.85, "RPBE": -3.05, "range": "0.44 eV, 14% of their mean size (0.44 eV without RPBE)", "signs": "agree"}, "rates": {"about": "By transition-state theory, at kT/h over the highest in free energy of the top and the two sides, with no tunnelling, diffusion or count of equivalent paths. Where two fragments meet, a constant is per site, and is to be multiplied by both coverages. The adsorbate's atoms vibrate harmonically on a rigid slab, with imaginary modes and those under 50 cm⁻¹ raised to that, which understates the entropy of what is loosely bound.", "°C": [200, 300, 400], "forward": {"rev-vdW-DF2_zero_point_change_to_the_top_eV": -0.03, "rev-vdW-DF2_prefactor_over_the_top_at_300_°C_per_s": "4.2e+12", "log10_rate_constant_per_s": {"rev-vdW-DF2": [12.7, 12.7, 12.7], "r²SCAN+rVV10": [11.9, 12.0, 12.1], "optB88-vdW": [12.6, 12.6, 12.6], "RPBE": [12.2, 12.3, 12.4], "range": [0.8, 0.7, 0.6], "range_without_RPBE": [0.8, 0.7, 0.6]}}, "backward": {"rev-vdW-DF2_zero_point_change_to_the_top_eV": -0.03, "rev-vdW-DF2_prefactor_over_the_top_at_300_°C_per_s": "1.0e+13", "log10_rate_constant_per_s": {"rev-vdW-DF2": [-18.7, -13.1, -9.2], "r²SCAN+rVV10": [-22.8, -16.5, -12.1], "optB88-vdW": [-17.4, -12.1, -8.3], "RPBE": [-19.9, -14.1, -10.0], "range": [5.4, 4.4, 3.8], "range_without_RPBE": [5.4, 4.4, 3.8]}}, "from_the_gas": {"about": "Of an ideal gas that is trapped at every collision, and then either leaves or takes this step, on 15 sites a nm².", "collisions_per_site_and_s_at_10_Pa": [4900.0, 4500.0, 4100.0], "log10_chance_per_collision": {"rev-vdW-DF2": [0.0, 0.0, 0.0], "r²SCAN+rVV10": [0.0, 0.0, 0.0], "optB88-vdW": [0.0, 0.0, 0.0], "RPBE": [-9.3, -8.2, -7.5], "range": [9.3, 8.2, 7.5], "range_without_RPBE": [0.0, 0.0, 0.0]}}}, "in_rev-vdW-DF2": {"apart": {"SiHBr3*": "Br to 1 W (×3)", "Br*": "Br to 3 W", "SiHBr2*": "Si to 2 W; H to 1 W; Br to 1 W"}, "along_the_path": {"before": {"eV_against_the_top_on_the_structures_mesh": -0.03, "parting_Si2–Br4_Å": 2.27, "bonded": "Br to 1 W (×3)"}, "top": {"eV_against_the_top_on_the_structures_mesh": 0.0, "parting_Si2–Br4_Å": 2.42, "bonded": "Br to 1 W (×3)"}, "after": {"eV_against_the_top_on_the_structures_mesh": -1.08, "parting_Si2–Br4_Å": 3.84, "bonded": "Br to 1 W; Br to 3 W (×2)"}}, "at_the_top": {"bonds_to_the_slab_Å": {"Br1–W(s)": [2.77], "Br4–W(s)": [2.69], "Br5–W(s)": [2.77]}, "own_bonds_Å": {"Br1–Si2": 2.3, "Si2–H3": 1.51, "Si2–Br4": 2.42, "Si2–Br5": 2.3}, "bader_charge_e": -0.35, "bader_charges_e": {"Br1": -0.6, "Si2": 1.92, "H3": -0.59, "Br4": -0.48, "Br5": -0.6}, "work_function_eV": {"clean": 5.02, "with_it": 4.12}, "d_band_centre_of_the_bonded_atoms_when_clean_eV": 0.0, "largest_move_of_a_slab_atom_Å": 0.06, "wavenumbers_cm-1": "165i 30 35 41 76 85 95 95 122 137 296 332 462 540 2015", "structure_Å": "Br1 0.00 0.00 2.81; Si2 0.19 2.11 3.70; H3 0.39 1.97 5.19; Br4 -1.58 3.36 2.60; Br5 2.12 2.99 2.81; W(s) -0.03 0.30 0.06; W(s) -0.94 2.91 0.03; W(s) 1.82 2.92 0.06"}}, "notes": ["SiHBr3* is taken as it lands from the gas, with no full bond from its Si to the slab. A form with one may be much lower, and may be the one in which it lands on another face.", "In RPBE the reactant lies above the free molecule at this structure, so that method's rates here mean little."], "doubts": ["Some of these results are doubtful; see the notes after them."], "notes_on_the_results": {"doubts": ["On PET-MAD the molecule broke as it landed in 73 of 112 tries, so it probably also has a faster way to split than this one."]}, "run_times": ["a search for a fragment's poses with the learned potential PET-MAD (69 atoms): 549 s on 16 vCPUs (Intel Xeon).", "a search for a step's saddles with the learned potential PET-MAD (69 atoms): 836 s on 16 vCPUs (AMD EPYC).", "rev-vdW-DF2 search for a saddle and its ends in our DFT code, with the learned potential PET-MAD choosing the steps (69 atoms): 2,110 s on 16 vCPUs (Intel Xeon).", "rev-vdW-DF2 relaxation of a slab in our DFT code (64 atoms): 78 s on 16 vCPUs (Intel Xeon).", "rev-vdW-DF2 single point on a slab in our DFT code, with a search for lower electronic states, 3 runs (64 to 69 atoms): 122 to 620 s each on 16 vCPUs (AMD EPYC, Intel Xeon).", "r²SCAN+rVV10 single point on a slab in our DFT code, with a search for lower electronic states, 2 runs (64 to 69 atoms): 151 to 261 s each on 16 vCPUs (AMD EPYC, Intel Xeon).", "optB88-vdW single point on a slab in our DFT code, with a search for lower electronic states, 2 runs (64 to 69 atoms): 45 to 65 s each on 16 vCPUs (AMD EPYC, Intel Xeon).", "RPBE single point on a slab in our DFT code, with a search for lower electronic states, 2 runs (64 to 69 atoms): 29 to 34 s each on 16 vCPUs (AMD EPYC).", "searches for saddles and their ends with a learned potential, and not DFT (69 atoms): 21 s on one shared H100.", "rev-vdW-DF2 force constants of an adsorbate by finite differences in our DFT code (69 atoms): 714 s on 16 vCPUs (AMD EPYC)."]}